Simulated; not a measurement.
{"formula": "Ba2LaNbO6", "space_group": "C2/m", "property": "point defect", "of": {"defect": "N on O's site", "site": ["O", "8j", 0.0402, 0.2687, 0.3152]}, "method": {"name": "r²SCAN supercell at one k-point, searched from several starting structures in PBEsol, relaxed in VASP, given its energies by single points in our DFT code, corrected for its size, and set against HSE06's band edges", "program": "VASP 6.6.1 for the supercells' structures, with our DFT code for their energies, our DFT code for the band edges and the permittivity, and pydefect 0.10.1 for the correction", "known_error": "Twenty-four acceptors' levels were 0.26 eV from measured ones on average, and mostly too deep; formation energies were 0.5 eV off for Schottky and Frenkel pairs, nearly all in halides, and a like calculation of neutral oxygen vacancies was 0.8 eV off. All those tests but the oxygen vacancies' had VASP's energies for the supercells, and not our DFT code's. The cells weren't relaxed again in our DFT code, which would usually change the energies only slightly. A capture's relaxation and emission peak are more sensitive to that."}, "notes": ["The remaining notes are on the crystal's structure and ground state.", "In a wide-gap oxide of Ti, V, Nb, Ta, Mo or W, the gap in r²SCAN is typically 0 to 15% below the measured edge of absorption, by our tests."], "caution": "Some of these results are doubtful; see the notes after them.", "values": {"host_band_gap_eV": 4.58, "stable_charges": [3, 2, 1, -1], "further_charges_may_be_stable": true, "transition_levels": [{"charges": "+3/+2", "above_valence_band_eV": null, "below_conduction_band_eV": null}, {"charges": "+2/+1", "above_valence_band_eV": 1.84, "below_conduction_band_eV": 2.74}, {"charges": "+1/-1", "above_valence_band_eV": 2.07, "below_conduction_band_eV": 2.51}], "formation_energy_with_fermi_level_at_valence_band_top_eV": {"+3": null, "+2": null, "+1": null, "0": 2.3, "-1": 4.14}, "formation_energy_with_fermi_level_in_mid_gap_eV": 1.85, "growth_for_these_energies": {"favours_the_defect": "most", "chemical_potentials_from_elements_at_0_K_eV": {"N": -1.03, "O": -4.12}, "in_equilibrium_with": ["N₂ gas at 1000 K and 1 bar", "solid La₂O₃ from the Materials Project", "solid Ba₂NbO₃N from OQMD"]}, "unpaired_electrons": {"+3": null, "+2": null, "+1": null, "-1": 0}, "capture_of_a_carrier": {"charge_before": 0, "captures": "electron", "zero_phonon_line_eV": 2.74, "relaxation_energy_eV": 1.32, "mean_phonon_energy_meV": 45, "huang_rhys_factor": 29.2, "classical_barrier_to_nonradiative_capture_eV": 0.38, "emission_peak_if_radiative_eV": 1.41, "emission_width_at_300_K_eV": 0.69}}, "structure": {"cell": {"a": 10.529, "b": 6.092, "c": 6.171, "beta": 125.13}, "sites": [["Ba", "4i", 0.2478, 0, 0.7407], ["La", "2a", 0, 0, 0], ["Nb", "2d", 0, 0.5, 0.5], ["O", "4i", 0.2738, 0, 0.2012], ["O", "8j", 0.0402, 0.2687, 0.3152]], "relaxed_in": "r²SCAN", "starting_structure": "a measured one from the Crystallography Open Database"}, "ground_state": {"method": "r²SCAN", "program": "our DFT code", "energy_above_hull_meV_per_atom": 0, "magnetic_order": "none"}, "notes_on_the_results": {"notes": ["Charges from +3 to −1 were calculated, in a supercell of 60 atoms whose images lie 10.5 Å apart. There, at one mean-value k-point, away from Γ, VASP relaxed 17 defect structures with PBEsol, and then, with r²SCAN, the best at each charge that the defect held. A relaxation stops, often at its first step in the second functional, once it is predicted to gain under 4 meV more in the first or 8 meV in the second, and that gain is counted. One that runs out of steps may have up to 50 meV left. The size correction (after Kumagai and Oba) uses a static permittivity of 35 to 61 by axis. Of two sites it is on the one that is lowest at a charge of −1, by 0.03 eV in PBEsol. Its other charges were started only there, and on another site its levels may differ.", "Aligned by the mean electrostatic potential, HSE06's valence-band top lies 0.72 eV below r²SCAN's, and its conduction-band bottom 0.29 eV above r²SCAN's, whose gap is 3.58 eV with the supercell's settings. Unless it is said below, a deep level stays put while those edges move, so its depth changes by that edge's shift.", "The formation energies and levels are from single points in our DFT code with r²SCAN, at the same k-point, on the structures that VASP relaxed: the perfect cell's and the defect's at charges of +3, +2, +1, 0 and −1. The elements' energies are our DFT code's too, as the chemical potentials are. The structures, the spins, the orbitals that decide which states count and the relaxation that follows a capture are VASP's. So are r²SCAN's own gap and band edges above, and the energy by which the perfect crystal traps a carrier, which therefore compares only roughly with the energies here.", "The level (+1/−1) takes more than one electron at once (negative U), and there the charge 0 lies 0.23 eV higher.", "At a charge of −1, it has 1 Nb at 1.89 Å, 1 La at 2.40 Å and 2 Ba at 2.82 Å, where O had 1 Nb at 2.01 Å, 1 La at 2.39 Å and 2 Ba at 2.78 to 2.82 Å. At a charge of +1, it has 1 O at 1.50 Å, 1 Nb at 2.04 Å, 1 La at 2.53 Å and 2 Ba at 2.72 to 2.75 Å, where O had 1 Nb at 2.01 Å, 1 La at 2.39 Å and 2 Ba at 2.78 to 2.82 Å, and lies 0.5 Å off the site, and one O atom has moved 1.1 Å towards the defect's site. At a charge of +2, with one unpaired electron and 60% of the atoms' spin on one N, it has 1 O at 1.37 Å, 1 Nb at 2.13 Å and 2 Ba at 2.75 to 2.89 Å, where O had 1 Nb at 2.01 Å, 1 La at 2.39 Å and 2 Ba at 2.78 to 2.82 Å (of which 1 La is now 2.68 Å away), and lies 0.7 Å off the site, and one O atom has moved 1.1 Å towards the defect's site. At a charge of +3, it has 2 O at 1.44 to 1.49 Å and 1 Nb at 2.08 Å, where O had 1 Nb at 2.01 Å, 1 La at 2.39 Å and 2 Ba at 2.78 to 2.82 Å (of which 2 Ba are now 3.27 to 4.12 Å away and 1 La is now 2.77 Å away), and lies 1.1 Å off the site, and 2 O atoms have moved 0.7 to 0.8 Å towards the defect's site.", "At a charge of 0 the defect can capture an electron from the conduction-band bottom, which frees 2.74 eV. The atoms then move, by 3.8 amu^½ Å in mass-weighted distance, and give 1.32 eV to phonons, so the emission peaks at 1.41 eV. Of that relaxation, 0.37 eV is the correction for the cell's size, mostly for the ions' polarisation beyond it. The motion and its forces are only those within the cell. By the forces that set off that motion, the phonons' mean energy is 45 meV, and so the Huang–Rhys factor is 29. That makes the band 0.58 eV wide at half its height in the cold, and 0.69 eV at 300 K. The two states' parabolas cross 0.38 eV up, which is the classical barrier to capture without light. Any error in HSE06's gap passes into these energies. This capture is at the level (0/−1), 1.85 eV above the valence-band top and 2.74 eV below the conduction-band bottom. That isn't among the levels above, since the state at a charge of 0 misses being stable by 0.23 eV where it comes nearest. In that state, with one unpaired electron and 66% of the atoms' spin on one N, it has 1 Nb at 2.06 Å, 1 La at 2.45 Å and 2 Ba at 2.81 Å, where O had 1 Nb at 2.01 Å, 1 La at 2.39 Å and 2 Ba at 2.78 to 2.82 Å. Stiff modes rule the phonons' mean energy, so the Huang–Rhys factor is a lower bound. The electron is taken from its band's edge, though by this method it first traps itself in this crystal, by 0.20 eV, which would lower the zero-phonon line by as much. In our tests in GaN, this method's emission peaks were 0.15 to 0.9 eV too low.", "At a charge of +3 at least one starting structure didn't settle, or rearranged the whole cell, and is left out.", "N₂ and O₂ are taken as no richer than at 1000 K and 1 bar, and all else is at 0 K. With the Fermi level near enough to the valence-band top, or less than 0.44 eV below the conduction-band bottom, its energy is below zero, so it would form until it had pushed the Fermi level back.", "The charge +2 came out stable by no more than this method's error, so it may not be stable at all. No charge more positive than +3 was calculated, though it may reach one, so a level may be missing, and the formation energy too high. Only the nearest neighbours are listed, so longer bonds may be left out. In such a compound of Nb, HSE06's gap may be too wide as well as too narrow, and the levels' depths err with it. The edges' error also passes into the formation energies of charged states, and of those with a shallow or localised carrier.", "With two or more holes, this defect may have a lower structure than the search found, since the atoms around it can then bond or move in more ways than were tried. So the values that this is likeliest to change aren't given, and the others are for the structures that were found."]}, "run_times": {"this_property": ["Our DFT code, r²SCAN single point (10 atoms, 60 k-points): 10 s on 4 vCPUs (Intel Xeon).", "Our DFT code, HSE06 single point with band energies (10 atoms, 3×3×3 k-mesh, bands at 6 k-points): 24 s on 16 vCPUs (AMD EPYC).", "Our DFT code, r²SCAN single point with band energies (10 atoms, 5×5×5 k-mesh, bands at 4 k-points): 19 s on 4 vCPUs (Intel Xeon).", "Our DFT code, r²SCAN DFPT Γ-point phonons, permittivity and Born charges with their ground state (10 atoms, 60 k-points, further k-points of its own for the field's response): 18 s on 16 vCPUs (AMD EPYC).", "pydefect, finite-size charge corrections, 20 runs: 2 to 3 s each on 4 vCPUs, summing to 46 s.", "Our DFT code, r²SCAN single point, 6 runs (60 atoms, 1 k-point): from 19 s to 81 s (spin-polarised) on 4 vCPUs (Intel Xeon), summing to 5.0 min.", "Its runs, timed or not, include those on the perfect crystal, and any on an element, but not those behind its hull of competing phases."]}}